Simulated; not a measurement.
{"fragment": "cyclo[C(CHCH)CHCHCHCH]", "formula": "C7H6", "face": "Mo(110)", "about": "Part of a network of reactions for the thermal atomic layer deposition of Mo on itself. The slab was cut from the crystal at rev-vdW-DF2's lattice (a = 3.149 Å), and is 6.7 Å thick, with its lowest 50% of atoms held. In rev-vdW-DF2's tests of this slab with Cl, CO and an adatom, a finer k-mesh than the energies' moved an energy of adsorption by up to 0.03 eV (1.5%), a wider cell (where the site was the same) by 0.02 eV (0.8%), and more held layers by 0.02 eV (0.9%), where the percentages are of those energies' mean size. ", "method": "Plane-wave PAW DFT. rev-vdW-DF2 made the structures and vibrations, from starts that learned potentials proposed, and r²SCAN+rVV10, optB88-vdW and RPBE are single points on those structures. optB88-vdW is close kin to rev-vdW-DF2, so their agreement shows little, and RPBE has no dispersion, so it binds large fragments too weakly. A star marks what is adsorbed. Each fragment is alone in its cell on a clean face, where a film that grows is crowded and rough. Energies are electronic, with no zero-point energy unless they say so. The slab is Mo64, with its lowest 32 atoms held, in a cell of 1.12 nm² by 22.5 Å, with a dipole correction. Its k-mesh is 2×2 shifted for structures and 3×3 for energies, which are extrapolated from a Gaussian smearing of 0.2 eV. Each energy had a search for lower electronic states. rev-vdW-DF2's also tested for a magnet, and the other methods have spin only where it found one. Free molecules and solids were relaxed in rev-vdW-DF2 too, in cells and meshes of their own, and each method has one cutoff for them and the slab. Atoms count as bonded within 1.22 times the sum of their covalent radii plus 0.1 Å, and hollows of different stacking aren't told apart. Wavenumbers are with the slab held still, so by the reduced mass the stretch of a bond to one of its atoms is too low, by up to about half where that atom is much the lighter.", "search": "The learned potential PET-MAD relaxed 112 starts, which were made by docking it at random sites. It then tried 96 changes to the lowest. Another learned potential relaxed 144 more starts. DFT relaxed 5 of the proposed structures.", "known_errors": ["Against 9 binding energies of H, O and small molecules on Ru, Rh and Ir, derived from measurements, the mean absolute error was 0.33 eV (29% of the mean size) in rev-vdW-DF2, 0.49 (43%) in r²SCAN+rVV10, 0.33 (29%) in optB88-vdW and 0.29 (25%) in RPBE. In rev-vdW-DF2, all of them were too strong. RPBE's error is mostly that of NH₃ and two alkanes, which it binds too weakly or not at all. In rev-vdW-DF2, 7 differences between them of over 0.2 eV (0.61 on average) were 25% off, and 100% had the right sign. So rev-vdW-DF2 missed our pass mark (0.2 eV and 25%, with differences under 50% off and 85% right in sign). Trends between faces are barely tested. No measured case had a halogen, a precursor or a large ligand, or was on Mo or a compound.", "A random 75 early fragments were searched again, about three times as hard and from another seed. In rev-vdW-DF2 that found a state over 0.1 eV lower (3% of a mean formation energy) in 6 of them, by at most 0.8 eV. The larger ones among them had had about 50 to 65 starts on PET-MAD, where later ones have 112."], "first_starts_that_became_something_else_on_PET-MAD": {"cyclo[C(CHCH)CHCCHCH]* + H*": 4, "cyclo[CCCHCHCH]* + C2H2* + H*": 3, "cyclo[C(CHCH)CCHCHCH]* + H*": 2, "cyclo[C(CCH)CHCHCHCH]* + H*": 1}, "formation_energy_eV": {"reaction": "7 CH4(g) → cyclo[C(CHCH)CHCHCHCH]* + 11 H2(g)", "rev-vdW-DF2": 4.8, "r²SCAN+rVV10": 5.52, "optB88-vdW": 4.99, "RPBE": 7.4, "range": "2.60 eV, 46% of their mean size (0.72 eV without RPBE)", "signs": "agree"}, "in_rev-vdW-DF2": {"bonded": "C to 3 Mo; C to 2 Mo (×3); C to 1 Mo (×3)", "bonds_to_the_slab_Å": {"C1–Mo(s)": [2.23, 2.24, 2.25], "C3–Mo(s)": [2.35, 2.48], "C5–Mo(s)": [2.21], "C6–Mo(s)": [2.36, 2.55], "C8–Mo(s)": [2.32, 2.52], "C10–Mo(s)": [2.21], "C12–Mo(s)": [2.44]}, "own_bonds_Å": {"C1–C3": 1.48, "C3–C5": 1.46, "C5–C6": 1.49, "C6–C8": 1.51, "C8–C10": 1.47, "C5–C12": 1.44, "C10–C12": 1.46}, "bader_charge_e": -1.76, "bader_charges_e": {"C1": -0.7, "C3": -0.22, "C5": -0.14, "C6": -0.29, "C8": -0.27, "C10": -0.2, "C12": -0.18}, "work_function_eV": {"clean": 4.84, "with_it": 4.13}, "d_band_centre_of_the_bonded_atoms_when_clean_eV": -0.21, "largest_move_of_a_slab_atom_Å": 0.2, "wavenumbers_cm-1": "134 162 203 279 289 315 331 416 421 492 530 576 604 653 675 716 741 779 803 862 872 897 951 974 1011 1057 1120 1151 1219 1245 1265 1288 1363 2797 2921 2968 3046 3049 3083", "poses_and_their_eV_above_it_on_the_structures_mesh": [["C to 3 Mo; C to 2 Mo (×3); C to 1 Mo (×3)", 0.0], ["C to 3 Mo; C to 2 Mo (×4); C to 1 Mo (×2)", 0.12], ["C to 3 Mo; H to 1 Mo; C to 1 Mo (×6)", 0.28], ["C to 2 Mo (×6); C to 1 Mo", 0.36], ["C to 3 Mo; C to 2 Mo (×4); C to 1 Mo (×2)", 0.43]], "structure_Å": "C1 0.00 0.00 1.54; H2 0.62 -0.54 2.30; C3 -1.38 0.35 1.97; H4 -1.94 -0.35 2.62; C5 -1.72 1.75 2.13; C6 -0.73 2.85 2.01; H7 0.16 2.79 2.65; C8 -1.55 4.11 2.10; H9 -1.15 5.00 2.59; C10 -2.96 3.75 2.34; H11 -3.60 4.34 3.00; C12 -3.05 2.30 2.26; H13 -3.91 1.74 2.65; Mo(s) -1.36 -1.00 0.04; Mo(s) 1.36 -0.99 0.06; Mo(s) 0.52 1.66 0.14; Mo(s) -2.40 1.51 0.04; Mo(s) -0.48 4.11 0.03; Mo(s) -3.20 4.21 0.19"}, "run_times": ["a search for a fragment's poses with the learned potential PET-MAD (77 atoms): 408 s on 16 vCPUs (AMD EPYC).", "relaxations with a learned potential, and not DFT (77 atoms): 20 s on one shared H100.", "rev-vdW-DF2 relaxation of a slab, 6 runs (64 to 77 atoms): 29 to 146 s each on 16 vCPUs (AMD EPYC, Intel Xeon).", "rev-vdW-DF2 single point on a slab, with a search for lower electronic states, 3 runs (64 to 77 atoms): 19 to 249 s each on 16 vCPUs (AMD EPYC).", "r²SCAN+rVV10 single point on a slab, with a search for lower electronic states, 2 runs (64 to 77 atoms): 123 to 133 s each on 16 vCPUs (AMD EPYC).", "optB88-vdW single point on a slab, with a search for lower electronic states, 2 runs (64 to 77 atoms): 37 to 42 s each on 16 vCPUs (AMD EPYC).", "RPBE single point on a slab, with a search for lower electronic states, 2 runs (64 to 77 atoms): 32 to 39 s each on 16 vCPUs (AMD EPYC).", "rev-vdW-DF2 force constants of an adsorbate by finite differences in the DFT code, 3 runs (77 atoms): 382 to 1,236 s each on 16 vCPUs (AMD EPYC, Intel Xeon)."]}